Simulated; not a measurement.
{"material": "BaTiO₃/SrZrO₃ on Y₀.₅Bi₀.₅Al₀.₂₅Lu₀.₇₅O₃(001)", "family": "junctions of perovskite oxides", "design": {"substrate": "Y0.5Bi0.5Al0.25Lu0.75O3", "face": "001", "first": "BaTiO3", "second": "SrZrO3"}, "junction": "BaTiO₃/SrZrO₃ on Y₀.₅Bi₀.₅Al₀.₂₅Lu₀.₇₅O₃(001)", "structure": "perovskite", "substrate": "Y₀.₅Bi₀.₅Al₀.₂₅Lu₀.₇₅O₃", "face": "(001)", "method": {"program": "dft", "version": "0.2.0 for most permittivities and relaxations of superlattices", "settings": "PAW at 520 eV. Each layer is relaxed in r²SCAN as a strained bulk crystal. Its band edges are those of a dielectric-dependent hybrid, which is PBE0 with its share of exact exchange set once to the inverse of the layer's electronic permittivity in r²SCAN. r²SCAN adds the shifts from a finer k-mesh and from spin–orbit coupling. The potentials at the atoms of an r²SCAN superlattice line up the two layers, whose middles are held while the interfaces relax, and the barriers are the mean of its two interfaces'."}, "check_against_measurements": {"summary": "The barrier for holes was compared with five measured junctions (Schafranek et al., 2011; Treske et al., 2015; Baniecki et al., 2017; Kim et al., 2019; Hoffmann et al., 2026), which are too few for a verdict. Two of the five are photoemission values that their authors think 0.3 and 0.4 eV too small, and two more junctions were left out since laboratories disagree. Its mean error was 0.58 eV in a value, more than the measured values' mean size of 0.34 eV, and 0.43 eV in a change between two junctions, which beats predicting no change (0.73 eV) only through one of the five. Two barriers calculated as 1.1 eV were measured as 0.16 and 0.30 eV, and one calculated as −0.54 eV as 0.15 eV. HSE06, which hadn't been chosen beforehand, did better on the same five, with 0.37 eV in a value and 0.16 eV in a change. The barrier for electrons did worse than predicting no change, with a mean error of 1.2 eV on six junctions, whose values were derived from valence offsets and gaps, or from tunnelling fits that their authors call underestimates (Kim et al., 2017 and 2019; Cho et al., 2021). Alloys and the gaps are unchecked.", "properties": {"barrier for holes": {"bar": "missed, with too few cases, an error in a change of 0.43 eV, against a bar of 0.35 and 0.73 for predicting no change, and an error in a value of 0.58 eV, against a bar of 0.17", "least_change_taken_as_resolved": "0.75 eV"}}, "failed": {"barrier for electrons": "an error in a change of 0.83 eV, against a bar of 0.13 and 0.27 for predicting no change"}}, "warnings": "An alloy is one small ordered cell, the interfaces are undoped, and the atoms don't vibrate. Whether a layer could be grown, or would relax its strain, separate or take another structure, is untested. Each bulk layer keeps a centre of inversion, so a ferroelectric is calculated unpolarised. The superlattice's free planes can polarise. In five junctions with a titanate, barring their moves in the plane changed the r²SCAN line-up by up to 0.05 eV. Relaxed in the DFT code's r²SCAN, eleven alloys' lattice constants lay from 0.1% below to 0.8% above the interpolated ones, so an alloy's strains can be out by that much. Two B cations in equal amounts are in rock-salt order, whose gap may be far from a random alloy's. The layers share an AO plane at one interface and a BO₂ plane at the other, and the barriers are the mean of the two. Those planes leave no charge even where the cations' valences differ, so any electron gas is left out.", "definitions": "The barrier for electrons is the second layer's conduction edge less the first's, and that for holes is the first's valence edge less the second's. Of the four methods, the last is the result, and the only one that the check against measurements speaks of. The substrate only sets the lattice in the plane. Strain is positive under tension, against a lattice that in an alloy is interpolated linearly between calculated ones.", "barriers_from_the_first_layer_into_the_second_eV": {"r²SCAN": {"electrons": 1.664, "holes": 0.452}, "HSE06": {"electrons": 1.611, "holes": 0.492}, "dielectric-dependent hybrid": {"electrons": 1.84, "holes": 0.902}, "that hybrid with spin–orbit coupling": {"electrons": 1.838, "holes": 0.895}}, "calculated_alignment": "straddling (type I)", "layers": [{"material": "BaTiO₃", "is_an_ordered_model_of_an_alloy": false, "strains_along_the_cell_vectors_in_the_plane_percent": [0.69, 0.69], "principal_strains_in_the_plane_percent": [0.69, 0.69], "strain_along_the_growth_percent": -0.49, "mean_bonds_A": {"Ti–O": 2.003}, "mean_B_O_B_angles_degrees": {"in the plane": 179.9, "across the plane": 179.9}, "electronic_permittivity_r2scan": 6.06, "share_of_exact_exchange": 0.165, "orbitals_of_the_edges_r2scan": {"valence": {"O 2p": 1.0}, "conduction": {"Ti 3d": 1.0}}, "gap_eV": {"r²SCAN": 2.127, "HSE06": 3.177, "dielectric-dependent hybrid": 3.159, "that hybrid with spin–orbit coupling": 3.148}, "structure_before_relaxing_A": {"symbols": ["O", "O", "O", "O", "O", "O", "O", "O", "O", "O", "O", "O", "Ti", "Ti", "Ti", "Ti", "Ba", "Ba", "Ba", "Ba"], "cell": [[5.688, 0.0, 0.0], [0.0, 5.688, 0.0], [0.0, 0.0, 7.955093]], "positions": [[1.2798, 1.5642, -0.1989], [4.1238, 1.2798, 0.1989], [1.5642, 4.4082, -0.1989], [4.4082, 4.1238, 0.1989], [0.284368, 0.0, 1.988773], [2.559632, 2.844, 1.988773], [1.2798, 1.5642, 4.176446], [4.1238, 1.2798, 3.778647], [1.5642, 4.4082, 4.176446], [4.4082, 4.1238, 3.778647], [-0.284368, 0.0, 5.96632], [3.128368, 2.844, 5.96632], [0.0, 0.0, 0.0], [2.844, 2.844, 0.0], [0.0, 0.0, 3.977546], [2.844, 2.844, 3.977546], [2.844, 0.0, 1.988773], [0.0, 2.844, 1.988773], [2.844, 0.0, 5.96632], [0.0, 2.844, 5.96632]]}, "structure_after_relaxing_A": {"symbols": ["O", "O", "O", "O", "O", "O", "O", "O", "O", "O", "O", "O", "Ti", "Ti", "Ti", "Ti", "Ba", "Ba", "Ba", "Ba"], "cell": [[5.688, 0.0, 0.0], [0.0, 5.688, 0.0], [0.0, 0.0, 7.949201]], "positions": [[1.421453, 1.422582, 7.947466], [4.265453, 1.421418, 0.001735], [1.422547, 4.266582, 7.947466], [4.266547, 4.265418, 0.001735], [0.002234, 0.000133, 1.9873], [2.841766, 2.844133, 1.9873], [1.421453, 1.422582, 3.976336], [4.265453, 1.421418, 3.972865], [1.422547, 4.266582, 3.976336], [4.266547, 4.265418, 3.972865], [5.685766, -0.000133, 5.961901], [2.846234, 2.843867, 5.961901], [0.0, 0.0, 0.0], [2.844, 2.844, 0.0], [0.0, 0.0, 3.9746], [2.844, 2.844, 3.9746], [2.844145, -0.000123, 1.9873], [-0.000145, 2.843877, 1.9873], [2.843855, 0.000123, 5.961901], [0.000145, 2.844123, 5.961901]]}}, {"material": "SrZrO₃", "is_an_ordered_model_of_an_alloy": false, "strains_along_the_cell_vectors_in_the_plane_percent": [-2.13, -2.13], "principal_strains_in_the_plane_percent": [-2.13, -2.13], "strain_along_the_growth_percent": 1.57, "mean_bonds_A": {"Zr–O": 2.086}, "mean_B_O_B_angles_degrees": {"in the plane": 152.9, "across the plane": 159.6}, "electronic_permittivity_r2scan": 4.26, "share_of_exact_exchange": 0.235, "orbitals_of_the_edges_r2scan": {"valence": {"O 2p": 0.978, "Zr 4p": 0.005, "Sr 5s": 0.009}, "conduction": {"O 2p": 0.026, "Zr 4d": 0.974}}, "gap_eV": {"r²SCAN": 4.243, "HSE06": 5.28, "dielectric-dependent hybrid": 5.901, "that hybrid with spin–orbit coupling": 5.88}, "structure_before_relaxing_A": {"symbols": ["O", "O", "O", "O", "O", "O", "O", "O", "O", "O", "O", "O", "Zr", "Zr", "Zr", "Zr", "Sr", "Sr", "Sr", "Sr"], "cell": [[5.688, 0.0, 0.0], [0.0, 5.688, 0.0], [0.0, 0.0, 8.327055]], "positions": [[1.2798, 1.5642, -0.208161], [4.1238, 1.2798, 0.208161], [1.5642, 4.4082, -0.208161], [4.4082, 4.1238, 0.208161], [0.28442, 0.0, 2.081764], [2.55958, 2.844, 2.081764], [1.2798, 1.5642, 4.371689], [4.1238, 1.2798, 3.955366], [1.5642, 4.4082, 4.371689], [4.4082, 4.1238, 3.955366], [-0.28442, 0.0, 6.245291], [3.12842, 2.844, 6.245291], [0.0, 0.0, 0.0], [2.844, 2.844, 0.0], [0.0, 0.0, 4.163527], [2.844, 2.844, 4.163527], [2.844, 0.0, 2.081764], [0.0, 2.844, 2.081764], [2.844, 0.0, 6.245291], [0.0, 2.844, 6.245291]]}, "structure_after_relaxing_A": {"symbols": ["O", "O", "O", "O", "O", "O", "O", "O", "O", "O", "O", "O", "Zr", "Zr", "Zr", "Zr", "Sr", "Sr", "Sr", "Sr"], "cell": [[5.688, 0.0, 0.0], [0.0, 5.688, 0.0], [0.0, 0.0, 8.349061]], "positions": [[1.145485, 1.698632, 8.064398], [3.989485, 1.145368, 0.284664], [1.698515, 4.542632, 8.064398], [4.542515, 3.989368, 0.284664], [0.365147, 0.089286, 2.087265], [2.478853, 2.933286, 2.087265], [1.145485, 1.698632, 4.459194], [3.989485, 1.145368, 3.889867], [1.698515, 4.542632, 4.459194], [4.542515, 3.989368, 3.889867], [5.322853, -0.089286, 6.261796], [3.209147, 2.754714, 6.261796], [0.0, -0.0, 0.0], [2.844, 2.844, 0.0], [0.0, -0.0, 4.174531], [2.844, 2.844, 4.174531], [2.86656, -0.165692, 2.087265], [-0.02256, 2.678308, 2.087265], [2.82144, 0.165692, 6.261796], [0.02256, 3.009692, 6.261796]]}}], "superlattice": {"thicknesses_A": {"BaTiO₃": 21.9, "SrZrO₃": 27.1}, "atoms_held": [1, 3, 6, 8, 11, 14, 17, 20, 23, 26, 29, 31, 34, 36, 39, 42, 45, 48, 51, 53, 56, 59, 63, 66, 70, 73, 76, 79, 82, 85, 89, 92, 95, 98, 102, 105, 108, 111, 115, 118], "structure_before_relaxing_A": {"symbols": ["O", "O", "O", "O", "O", "O", "O", "O", "O", "O", "O", "O", "O", "O", "O", "O", "O", "O", "O", "O", "O", "O", "O", "O", "O", "O", "O", "O", "O", "O", "O", "O", "O", "Ti", "Ti", "Ti", "Ti", "Ti", "Ti", "Ti", "Ti", "Ti", "Ti", "Ti", "Ba", "Ba", "Ba", "Ba", "Ba", "Ba", "Ba", "Ba", "Ba", "Ba", "Ba", "O", "O", "O", "O", "O", "O", "O", "O", "O", "O", "O", "O", "O", "O", "O", "O", "O", "O", "O", "O", "O", "O", "O", "O", "O", "O", "O", "O", "O", "O", "O", "O", "O", "O", "O", "O", "O", "O", "O", "Zr", "Zr", "Zr", "Zr", "Zr", "Zr", "Zr", "Zr", "Zr", "Zr", "Zr", "Zr", "Zr", "Sr", "Sr", "Sr", "Sr", "Sr", "Sr", "Sr", "Sr", "Sr", "Sr", "Sr", "Sr", "Sr"], "cell": [[5.688, 0.0, 0.0], [0.0, 5.688, 0.0], [0.0, 0.0, 48.994751]], "positions": [[1.421453, 1.422582, 48.993016], [1.421453, 1.422582, 7.947466], [1.421453, 1.422582, 15.896667], [4.265453, 1.421418, 7.950936], [4.265453, 1.421418, 15.900137], [1.422547, 4.266582, 48.993016], [1.422547, 4.266582, 7.947466], [1.422547, 4.266582, 15.896667], [4.266547, 4.265418, 7.950936], [4.266547, 4.265418, 15.900137], [0.002234, 0.000133, 1.9873], [0.002234, 0.000133, 9.936501], [0.002234, 0.000133, 17.885702], [2.841766, 2.844133, 1.9873], [2.841766, 2.844133, 9.936501], [2.841766, 2.844133, 17.885702], [1.421453, 1.422582, 3.976336], [1.421453, 1.422582, 11.925537], [1.421453, 1.422582, 19.874738], [4.265453, 1.421418, 3.972865], [4.265453, 1.421418, 11.922066], [4.265453, 1.421418, 19.871267], [1.422547, 4.266582, 3.976336], [1.422547, 4.266582, 11.925537], [1.422547, 4.266582, 19.874738], [4.266547, 4.265418, 3.972865], [4.266547, 4.265418, 11.922066], [4.266547, 4.265418, 19.871267], [5.685766, 5.687867, 5.961901], [5.685766, 5.687867, 13.911102], [2.846234, 2.843867, 5.961901], [2.846234, 2.843867, 13.911102], [2.846234, 2.843867, 21.860303], [-0.0, -0.0, 0.0], [-0.0, -0.0, 7.949201], [-0.0, -0.0, 15.898402], [2.844, 2.844, 7.949201], [2.844, 2.844, 15.898402], [-0.0, -0.0, 3.9746], [-0.0, -0.0, 11.923801], [-0.0, -0.0, 19.873002], [2.844, 2.844, 3.9746], [2.844, 2.844, 11.923801], [2.844, 2.844, 19.873002], [2.844145, 5.687877, 1.9873], [2.844145, 5.687877, 9.936501], [2.844145, 5.687877, 17.885702], [5.687855, 2.843877, 1.9873], [5.687855, 2.843877, 9.936501], [5.687855, 2.843877, 17.885702], [2.843855, 0.000123, 5.961901], [2.843855, 0.000123, 13.911102], [0.000145, 2.844123, 5.961901], [0.000145, 2.844123, 13.911102], [0.000145, 2.844123, 21.860303], [1.145485, 1.698632, 23.662905], [1.145485, 1.698632, 32.011966], [1.145485, 1.698632, 40.361027], [3.989485, 1.145368, 24.232232], [3.989485, 1.145368, 32.581293], [3.989485, 1.145368, 40.930354], [3.989485, 1.145368, 0.284664], [1.698515, 4.542632, 23.662905], [1.698515, 4.542632, 32.011966], [1.698515, 4.542632, 40.361027], [4.542515, 3.989368, 24.232232], [4.542515, 3.989368, 32.581293], [4.542515, 3.989368, 40.930354], [4.542515, 3.989368, 0.284664], [0.365147, 0.089286, 26.034833], [0.365147, 0.089286, 34.383894], [0.365147, 0.089286, 42.732955], [2.478853, 2.933286, 26.034833], [2.478853, 2.933286, 34.383894], [2.478853, 2.933286, 42.732955], [1.145485, 1.698632, 28.406762], [1.145485, 1.698632, 36.755823], [1.145485, 1.698632, 45.104884], [3.989485, 1.145368, 27.837435], [3.989485, 1.145368, 36.186496], [3.989485, 1.145368, 44.535557], [1.698515, 4.542632, 28.406762], [1.698515, 4.542632, 36.755823], [1.698515, 4.542632, 45.104884], [4.542515, 3.989368, 27.837435], [4.542515, 3.989368, 36.186496], [4.542515, 3.989368, 44.535557], [5.322853, 5.598714, 21.860303], [5.322853, 5.598714, 30.209364], [5.322853, 5.598714, 38.558425], [5.322853, 5.598714, 46.907486], [3.209147, 2.754714, 30.209364], [3.209147, 2.754714, 38.558425], [3.209147, 2.754714, 46.907486], [-0.0, 0.0, 23.947568], [-0.0, 0.0, 32.296629], [-0.0, 0.0, 40.64569], [2.844, 2.844, 23.947568], [2.844, 2.844, 32.296629], [2.844, 2.844, 40.64569], [2.844, 2.844, -0.0], [-0.0, 0.0, 28.122099], [-0.0, 0.0, 36.47116], [-0.0, 0.0, 44.820221], [2.844, 2.844, 28.122099], [2.844, 2.844, 36.47116], [2.844, 2.844, 44.820221], [2.86656, 5.522308, 26.034833], [2.86656, 5.522308, 34.383894], [2.86656, 5.522308, 42.732955], [5.66544, 2.678308, 26.034833], [5.66544, 2.678308, 34.383894], [5.66544, 2.678308, 42.732955], [2.82144, 0.165692, 21.860303], [2.82144, 0.165692, 30.209364], [2.82144, 0.165692, 38.558425], [2.82144, 0.165692, 46.907486], [0.02256, 3.009692, 30.209364], [0.02256, 3.009692, 38.558425], [0.02256, 3.009692, 46.907486]]}, "structure_after_relaxing_A": {"symbols": ["O", "O", "O", "O", "O", "O", "O", "O", "O", "O", "O", "O", "O", "O", "O", "O", "O", "O", "O", "O", "O", "O", "O", "O", "O", "O", "O", "O", "O", "O", "O", "O", "O", "Ti", "Ti", "Ti", "Ti", "Ti", "Ti", "Ti", "Ti", "Ti", "Ti", "Ti", "Ba", "Ba", "Ba", "Ba", "Ba", "Ba", "Ba", "Ba", "Ba", "Ba", "Ba", "O", "O", "O", "O", "O", "O", "O", "O", "O", "O", "O", "O", "O", "O", "O", "O", "O", "O", "O", "O", "O", "O", "O", "O", "O", "O", "O", "O", "O", "O", "O", "O", "O", "O", "O", "O", "O", "O", "O", "Zr", "Zr", "Zr", "Zr", "Zr", "Zr", "Zr", "Zr", "Zr", "Zr", "Zr", "Zr", "Zr", "Sr", "Sr", "Sr", "Sr", "Sr", "Sr", "Sr", "Sr", "Sr", "Sr", "Sr", "Sr", "Sr"], "cell": [[5.688, 0.0, 0.0], [0.0, 5.688, 0.0], [0.0, 0.0, 48.994751]], "positions": [[1.399333, 1.35445, 48.777197], [1.421453, 1.422582, 7.947466], [1.360479, 1.396248, 15.900025], [4.265453, 1.421418, 7.950936], [4.206444, 1.452035, 15.910677], [1.356733, 4.292035, 48.771795], [1.422547, 4.266582, 7.947466], [1.361853, 4.296638, 15.896093], [4.266547, 4.265418, 7.950936], [4.208838, 4.238881, 15.907998], [0.054629, -0.018811, 1.986093], [0.002234, 0.000133, 9.936501], [-0.020087, -0.00554, 17.891781], [2.794984, 2.817787, 2.025808], [2.841766, 2.844133, 9.936501], [2.786873, 2.848851, 17.880937], [1.397216, 1.372743, 3.989423], [1.421453, 1.422582, 11.925537], [1.386379, 1.375264, 19.918399], [4.296541, 1.364394, 3.955114], [4.265453, 1.421418, 11.922066], [4.21766, 1.457095, 19.839261], [1.449656, 4.214323, 3.990978], [1.422547, 4.266582, 11.925537], [1.372454, 4.305988, 19.933551], [4.23509, 4.207838, 3.957363], [4.266547, 4.265418, 11.922066], [4.184072, 4.260905, 19.871229], [5.681853, 5.671982, 5.976414], [5.685766, 5.687867, 13.911102], [2.850791, 2.826779, 5.972547], [2.846234, 2.843867, 13.911102], [2.892431, 2.780944, 21.824989], [-0.033451, 0.023668, -0.130428], [0.0, 0.0, 7.949201], [0.120686, -0.001809, 15.901507], [2.844, 2.844, 7.949201], [2.962921, 2.843393, 15.905044], [0.007539, 0.125329, 3.942847], [0.0, 0.0, 11.923801], [0.117561, 0.007366, 19.88362], [2.833519, 2.969226, 3.99861], [2.844, 2.844, 11.923801], [2.973732, 2.846641, 19.879382], [2.844967, 5.718861, 1.995867], [2.844145, 5.687877, 9.936501], [2.88624, 5.689632, 17.878994], [5.678428, 2.881559, 1.995595], [5.687855, 2.843877, 9.936501], [5.734083, 2.846578, 17.883404], [2.846973, 0.024458, 5.981131], [2.843855, 0.000123, 13.911102], [-0.003183, 2.865239, 5.980695], [0.000145, 2.844123, 13.911102], [0.02845, 2.863989, 21.820406], [1.115355, 1.727423, 23.927432], [1.145485, 1.698632, 32.011966], [1.14378, 1.698443, 40.366036], [3.986241, 1.134116, 24.084989], [3.989485, 1.145368, 32.581293], [3.984731, 1.140118, 40.922073], [4.347672, 1.408396, -0.014259], [1.76499, 4.600509, 23.719098], [1.698515, 4.542632, 32.011966], [1.699345, 4.54399, 40.363335], [4.550816, 3.98319, 24.183722], [4.542515, 3.989368, 32.581293], [4.547624, 3.983455, 40.920745], [4.281211, 4.341738, -0.024508], [0.301982, 0.028774, 26.046108], [0.365147, 0.089286, 34.383894], [0.340488, 0.07688, 42.734012], [2.549528, 2.956216, 26.046272], [2.478853, 2.933286, 34.383894], [2.499488, 2.92813, 42.720213], [1.142804, 1.70402, 28.380671], [1.145485, 1.698632, 36.755823], [1.083283, 1.752741, 45.031442], [3.978184, 1.13204, 27.844118], [3.989485, 1.145368, 36.186496], [3.968794, 1.116521, 44.59081], [1.707479, 4.548837, 28.400254], [1.698515, 4.542632, 36.755823], [1.75336, 4.593039, 45.041184], [4.57035, 3.963964, 27.908091], [4.542515, 3.989368, 36.186496], [4.56341, 3.966741, 44.604927], [5.524646, 5.699453, 21.821157], [5.327666, 5.610203, 30.216811], [5.322853, 5.598714, 38.558425], [5.47117, 5.658955, 46.933668], [3.20385, 2.746333, 30.216826], [3.209147, 2.754714, 38.558425], [3.090993, 2.776864, 46.869027], [0.033062, -0.022577, 23.961245], [0.0, 0.0, 32.296629], [-0.003786, -0.000125, 40.640849], [2.829246, 2.833292, 23.965379], [2.844, 2.844, 32.296629], [2.84706, 2.844686, 40.635474], [2.83696, 2.864539, -0.077943], [-0.006525, -0.000738, 28.133876], [0.0, 0.0, 36.47116], [0.020094, -0.01545, 44.815729], [2.855101, 2.851546, 28.134813], [2.844, 2.844, 36.47116], [2.821859, 2.825075, 44.795878], [2.856345, 5.555821, 25.99862], [2.86656, 5.522308, 34.383894], [2.863355, 5.525334, 42.738123], [5.683226, 2.698264, 26.058099], [5.66544, 2.678308, 34.383894], [5.665002, 2.681221, 42.741301], [2.906931, 0.03492, 21.749068], [2.822807, 0.165126, 30.209815], [2.82144, 0.165692, 38.558425], [2.85493, 0.058116, 46.961569], [0.023019, 3.007373, 30.207871], [0.02256, 3.009692, 38.558425], [-0.026888, 2.899637, 46.960897]]}}, "run_times": ["r²SCAN relaxation of a strained layer in the DFT code, 4 runs (20 atoms): 18 to 45 s each on 16 vCPUs (Intel Xeon).", "r²SCAN bands and permittivity of a strained layer in the DFT code, 2 runs (20 atoms): 92 to 104 s each on 16 vCPUs (Intel Xeon).", "r²SCAN, HSE06, dielectric-dependent hybrid and spin–orbit levels of a strained layer in the DFT code, 2 runs (20 atoms): 159 to 213 s each on 16 vCPUs (Intel Xeon).", "r²SCAN relaxation of the superlattice (120 atoms): 463 s on 16 vCPUs (Intel Xeon)."]}